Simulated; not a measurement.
{"formula": "KIO3", "space_group": "R3c", "property": "effective masses", "method": {"name": "r²SCAN without spin–orbit coupling or phonons, as the bare bands' conductivity masses, averaged over each edge's carriers at 300 K", "program": "The DFT code and BoltzTraP2 26.3.1", "known_error": "In our tests against HSE06 with spin–orbit coupling, r²SCAN's mean masses were 8% off for the electrons of 12 semiconductors and 13% off for the holes of nine, which were mostly too light."}, "notes": ["A carrier's mass is the harmonic mean over directions.", "The distance to the next band is the least at one k-point, among the states within 0.1 eV of the edge.", "Spin–orbit coupling on its heavy atoms can change the masses markedly.", "The remaining notes are on the crystal's structure and ground state.", "The gap in r²SCAN is typically 20 to 30% too narrow, by our tests.", "With spin–orbit coupling a gap in r²SCAN is usually too narrow, so it needn't be nearer the real one than the gap without."], "values": {"electron_mass_mₑ": 0.65, "electron_masses_by_direction_mₑ": {"in the ab plane": 0.66, "along c": 0.63}, "electron_density_of_states_mass_mₑ": 1.2, "effective_density_of_conduction_states_at_300_K_per_cm3": 3.2e+19, "conduction_bottom_at": "Γ", "distance_to_the_next_conduction_band_eV": 0.0, "hole_mass_mₑ": 1.2, "hole_masses_by_direction_mₑ": {"in the ab plane": 1.2, "along c": 1.1}, "hole_density_of_states_mass_mₑ": 1.1, "effective_density_of_valence_states_at_300_K_per_cm3": 2.9e+19, "valence_top_at": "Γ", "distance_to_the_next_valence_band_eV": 0.66}, "structure": {"cell": {"a": 6.295, "c": 15.536}, "sites": [["K", "6a", 0, 0, 0], ["I", "6a", 0, 0, 0.2496], ["O", "18b", 0.047, 0.4632, 0.4711]], "relaxed_in": "r²SCAN", "starting_structure": "a calculated one from the Materials Project"}, "ground_state": {"method": "r²SCAN", "program": "dft", "energy_above_hull_meV_per_atom": 0, "magnetic_order": "none"}, "notes_on_the_results": {"notes": ["Two bands meet at the conduction bottom."]}, "run_times": {"this_property": ["r²SCAN single point with band energies, 2 runs (10 atoms, 4×4×4 k-mesh): 12 s (bands at 91 k-points) and 14 s (bands at 44 k-points) on 4 vCPUs (AMD EPYC).", "r²SCAN single point with band energies, 4 runs (10 atoms, 4×4×4 k-mesh): from 6 s (bands at 137 k-points) to 11 s (bands at 320 k-points) on 16 vCPUs (AMD EPYC), summing to 36 s.", "BoltzTraP2, band interpolation and Boltzmann transport (10 atoms, 3 bands, 454 irreducible k-points): 14 s on 4 vCPUs (Intel Xeon).", "Together these used 12 vCPU-minutes."]}}